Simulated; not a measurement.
{"formula": "InOF", "space_group": "Fddd", "property": "effective masses", "method": {"name": "r²SCAN without spin–orbit coupling or phonons, as the bare bands' conductivity masses, averaged over each edge's carriers at 300 K", "program": "The DFT code and BoltzTraP2 26.3.1", "known_error": "In our tests against HSE06 with spin–orbit coupling, r²SCAN's mean masses were 8% off for the electrons of 12 semiconductors and 13% off for the holes of nine, which were mostly too light."}, "notes": ["A carrier's mass is the harmonic mean over directions.", "The distance to the next band is the least at one k-point, among the states within 0.1 eV of the edge.", "The remaining notes are on the crystal's structure and ground state.", "The gap of an oxide of Zn, Cd, In or tetravalent Sn in r²SCAN is often half the real one."], "values": {"electron_mass_mₑ": 0.27, "electron_masses_by_direction_mₑ": {"along b": 0.26, "along a": 0.27, "along c": 0.28}, "electron_density_of_states_mass_mₑ": 0.27, "effective_density_of_conduction_states_at_300_K_per_cm3": 3.4e+18, "conduction_bottom_at": "Γ", "distance_to_the_next_conduction_band_eV": 4.56, "hole_mass_mₑ": 1.0, "hole_masses_by_direction_mₑ": {"along b": 0.72, "along a": 0.77, "along c": 4.5}, "hole_density_of_states_mass_mₑ": 1.2, "effective_density_of_valence_states_at_300_K_per_cm3": 3.5e+19, "valence_top_at": "Γ", "distance_to_the_next_valence_band_eV": 0.29}, "structure": {"origin_choice": 2, "cell": {"a": 7.06, "b": 8.392, "c": 10.225}, "sites": [["In", "16f", 0.125, 0.4246, 0.125], ["O", "16g", 0.125, 0.125, 0.4884], ["F", "16c", 0, 0, 0]], "relaxed_in": "r²SCAN", "starting_structure": "a measured one from the Crystallography Open Database"}, "ground_state": {"method": "r²SCAN", "program": "dft", "energy_above_hull_meV_per_atom": 0, "magnetic_order": "none"}, "run_times": {"this_property": ["r²SCAN single point with band energies, 2 runs (12 atoms, 75 k-points): 6 s (bands at 9 k-points) and 14 s (bands at 79 k-points) on 4 vCPUs (Intel Xeon).", "r²SCAN single point with band energies, 4 runs (12 atoms, 75 k-points): from 5 s (bands at 170 k-points) to 10 s (bands at 320 k-points) on 16 vCPUs, summing to 28 s.", "BoltzTraP2, band interpolation and Boltzmann transport (12 atoms, 5 bands, 471 irreducible k-points): 38 s on 4 vCPUs (Intel Xeon).", "Together these used 11 vCPU-minutes."]}}